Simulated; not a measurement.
{"formula": "BaCu2Se2", "space_group": "Fddd", "property": "band gap", "method": {"name": "HSE06, without phonons or spin–orbit coupling, but for the values that name the coupling", "program": "dft", "known_error": "In our tests on 80 compounds of Cu or Ag, HSE06 missed the measured gap by 0.35 eV on average, and was usually too narrow."}, "values": {"band_gap_eV": 1.6, "gap_type": "direct", "valence_top_at": "Γ", "conduction_bottom_at": "Γ", "least_direct_gap_eV": 1.6, "band_gap_with_spin_orbit_eV": 1.58}, "measured": ["Measured on Ba(CuSe)2 (Pnma): band gap 1.63 eV (diffuse reflectance).", "Measured on BaCu2Se2 (Pnma): optical gap 1.8 eV (roughly, at room temperature, by optical transmission and diffuse reflectance, on a polycrystal)."], "structure": {"origin_choice": 2, "cell": {"a": 7.817, "b": 10.705, "c": 10.86}, "sites": [["Ba", "8a", 0.125, 0.125, 0.125], ["Cu", "16f", 0.125, 0.5078, 0.125], ["Se", "16g", 0.125, 0.125, 0.4251]], "relaxed_in": "r²SCAN", "starting_structure": "a calculated one from the Alexandria database"}, "ground_state": {"method": "r²SCAN", "program": "dft", "energy_above_hull_meV_per_atom": 62, "band_gap_eV": 1.06, "magnetic_order": "none"}, "notes_on_the_results": {"notes": ["The gap with spin–orbit coupling is HSE06's, less the 0.02 eV that the coupling takes from the gap in r²SCAN on this structure.", "The remaining notes are on the crystal's structure and ground state.", "Another structure of this formula, a measured one (COD 1521194) in space group Pnma, lies 61 meV per atom below the crystal."]}, "run_times": {"this_property": ["HSE06 single point with band energies (10 atoms, 4×4×4 k-mesh, bands at 1 k-point): 24 s on 16 vCPUs (AMD EPYC).", "r²SCAN+SOC single point with band energies (10 atoms, 45 k-points, with a search for the band edges over many further k-points): 20 s on 16 vCPUs (AMD EPYC).", "Together these used 12 vCPU-minutes.", "Of these, the runs added for a study of the band edges with spin–orbit coupling (methods run: r²SCAN+SOC) used 5.3 vCPU-minutes.", "A calculation may also rest on runs that weren't added for it."]}}